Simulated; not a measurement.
{"formula": "Sc2MnGa3", "space_group": "Fmmm", "property": "altermagnetism and spin splitting", "method": {"name": "r²SCAN", "program": "dft", "known_error": "Its classing of a given order agreed with a second analysis for all 137 antiferromagnets in our tests, so it is as sure as the calculated order and structure."}, "notes": ["The remaining notes are on the crystal's structure and ground state.", "r²SCAN can give a metal moments that are too large, or that the real one lacks, and can choose the wrong order."], "structure": {"cell": {"a": 6.345, "b": 8.772, "c": 15.125}, "sites": [["Sc", "8f", 0.25, 0.25, 0.25], ["Sc", "8g", 0.2494, 0, 0], ["Mn", "8i", 0, 0, 0.1674], ["Ga", "8i", 0, 0, 0.3333], ["Ga", "16m", 0, 0.2474, 0.0838]], "relaxed_in": "r²SCAN", "starting_structure": "a calculated one from the Alexandria database"}, "values": {"is_altermagnet": false, "largest_spin_moment_within_a_sphere_μB": 3.59}, "ground_state": {"method": "r²SCAN", "program": "dft", "energy_above_hull_meV_per_atom": 6, "magnetic_order": "antiferromagnetic"}, "notes_on_the_results": {"notes": ["In the calculated order, spins are parallel out to 4.04 Å, and opposed in all of the Mn–Mn pairs at 5.05 Å and in all at 5.41 Å. The real crystal's pattern can be another.", "It isn't an altermagnet, since a translation takes one spin's atoms to the other's, which makes the two spins' bands the same at every k-point. None of the orders that were searched is one."]}}